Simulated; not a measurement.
{"formula": "WMo2PtN", "space_group": "P4/mmm", "property": "Bader charges", "method": {"name": "r²SCAN, with Bader's analysis of the density", "program": "our DFT code", "known_error": "In our tests on over 100 crystals, our DFT code's and VASP's mean charges of an element differed by 0.01 e in the median, and by about 0.3 e at most, in perchlorates, where our DFT code's match a calculation with all the electrons."}, "notes": ["A Bader charge is not an oxidation state: in a salt it's usually smaller, and in an alloy it also counts how the atoms share the space.", "Our own script averages the atoms' charges, and gives any maximum of the density on a bond between two like atoms of a non-metal or metalloid to those atoms.", "Electrons between the atoms, as in an electride, count as an atom's unless the density has a maximum there.", "The values leave out spin–orbit coupling."], "structure": {"cell": {"a": 4.086, "c": 4.075}, "sites": [["W", "1a", 0, 0, 0], ["Mo", "2e", 0, 0.5, 0.5], ["Pt", "1c", 0.5, 0.5, 0], ["N", "1b", 0, 0, 0.5]], "relaxed_in": "r²SCAN", "starting_structure": "a calculated one from the Alexandria database"}, "values": {"mean_charges_e": {"W": 1.06, "Mo": 0.95, "Pt": -1.27, "N": -1.7}, "mean_basin_volumes_Å3": {"W": 13.9, "Mo": 13.2, "Pt": 19.9, "N": 7.9}}, "ground_state": {"method": "r²SCAN", "program": "our DFT code", "energy_above_hull_meV_per_atom": 126, "magnetic_order": "none"}, "run_times": {"this_property": ["Our DFT code, r²SCAN single point with Bader charges (5 atoms, 1,296 k-points): 13 s on 4 vCPUs (AMD EPYC)."]}}